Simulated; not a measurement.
{"series": "Ions by the loss of Cl from TeClₙ, in the gas", "what_changes": "the number of Cl ligands, n", "about": "These values are gathered from the members' own records, and the series may have further members that aren't given here. A pair of members is compared in the methods that have both. The methods disagree on it if two put it in opposite orders, each by more than any stated margin, and it's otherwise too close to tell if one is within that margin. Signs are counted likewise. A percentage is null where the mean size is within the margin. Agreement between methods doesn't show that they're right.", "quantities": [{"quantity": "the threshold at 0 K of dissociative attachment, with the electron on what is lost, in eV", "methods_and_checks": ["A threshold is the least energy that an electron has to bring for the parts at rest, with no barrier or resonance calculated, and a negative one means that the step gives out energy. Single points in PySCF, in a triple-zeta basis with diffuse functions (quadruple zeta for CCSD(T)), on ωB97X-D3(BJ) structures, with a shared spin–orbit shift and, unless the value is vertical, zero-point energy. A member may never have been made. Each ion has the lowest form that any start reached. Other isomers weren't searched for, and may lie lower. Thresholds of attachment aren't checked against measurements."], "members": [{"member": "e⁻ + TeCl → Te + Cl⁻", "ωB97M-V": -0.93, "PBE0-D3(BJ)": -0.8, "r²SCAN-D4": -0.85, "B2GP-PLYP-D3(BJ)": -0.94, "CCSD(T)": -0.96}, {"member": "e⁻ + TeCl2 → TeCl + Cl⁻", "ωB97M-V": -1.08, "PBE0-D3(BJ)": -0.96, "r²SCAN-D4": -1.01, "B2GP-PLYP-D3(BJ)": -1.04, "CCSD(T)": -1.02}, {"member": "e⁻ + TeCl3 → TeCl2 + Cl⁻", "ωB97M-V": -2.05, "PBE0-D3(BJ)": -1.76, "r²SCAN-D4": -1.65, "B2GP-PLYP-D3(BJ)": -1.94, "CCSD(T)": -2.03}, {"member": "e⁻ + TeCl4 → TeCl3 + Cl⁻", "ωB97M-V": -1.12, "PBE0-D3(BJ)": -1.05, "r²SCAN-D4": -1.09, "B2GP-PLYP-D3(BJ)": -1.08, "CCSD(T)": -1.01}], "agreement": {"margin": 0.05, "all methods": {"on_each_member's_sign": {"agree": 4, "disagree": 0}, "on_each_pair's_order": {"agree": 4, "disagree": 0, "too_close_to_tell": 2}}, "PBE0-D3(BJ) against ωB97M-V": {"on_each_member's_sign": {"agree": 4, "disagree": 0}, "on_each_pair's_order": {"agree": 5, "disagree": 0, "too_close_to_tell": 1}, "mean_difference": 0.152, "mean_absolute_difference_as_percent_of_the_mean_size": 11.8, "mean_absolute_difference_in_changes_between_members_as_percent_of_their_mean_size": 19.7}, "r²SCAN-D4 against ωB97M-V": {"on_each_member's_sign": {"agree": 4, "disagree": 0}, "on_each_pair's_order": {"agree": 5, "disagree": 0, "too_close_to_tell": 1}, "mean_difference": 0.145, "mean_absolute_difference_as_percent_of_the_mean_size": 11.2, "mean_absolute_difference_in_changes_between_members_as_percent_of_their_mean_size": 32.9}, "B2GP-PLYP-D3(BJ) against ωB97M-V": {"on_each_member's_sign": {"agree": 4, "disagree": 0}, "on_each_pair's_order": {"agree": 5, "disagree": 0, "too_close_to_tell": 1}, "mean_difference": 0.045, "mean_absolute_difference_as_percent_of_the_mean_size": 3.9, "mean_absolute_difference_in_changes_between_members_as_percent_of_their_mean_size": 10.6}, "CCSD(T) against ωB97M-V": {"on_each_member's_sign": {"agree": 4, "disagree": 0}, "on_each_pair's_order": {"agree": 4, "disagree": 0, "too_close_to_tell": 2}, "mean_difference": 0.04, "mean_absolute_difference_as_percent_of_the_mean_size": 4.2, "mean_absolute_difference_in_changes_between_members_as_percent_of_their_mean_size": 13.5}}}, {"quantity": "the threshold at 0 K of dissociative ionisation, in eV", "methods_and_checks": ["A threshold is the least energy that an electron has to bring for the parts at rest, with no barrier or resonance calculated, and a negative one means that the step gives out energy. Single points in PySCF, in a triple-zeta basis with diffuse functions (quadruple zeta for CCSD(T)), on ωB97X-D3(BJ) structures, with a shared spin–orbit shift and, unless the value is vertical, zero-point energy. A member may never have been made. Each ion has the lowest form that any start reached. Other isomers weren't searched for, and may lie lower. The check that follows covers only the members that are marked as within it. On 16 measured thresholds of dissociative ionisation (of halomethanes, three hydrides and three carbonyls), ωB97M-V is off by a mean of 0.25 eV (2.1%), which passes the limit of 3% that was set beforehand, as do its trends."], "members": [{"member": "e⁻ + TeCl → Te⁺ + Cl + 2 e⁻", "ωB97M-V": 11.65, "PBE0-D3(BJ)": 11.71, "r²SCAN-D4": 11.75, "B2GP-PLYP-D3(BJ)": 11.46, "CCSD(T)": 11.42}, {"member": "e⁻ + TeCl2 → TeCl⁺ + Cl + 2 e⁻", "ωB97M-V": 11.4, "PBE0-D3(BJ)": 11.39, "r²SCAN-D4": 11.34, "B2GP-PLYP-D3(BJ)": 11.28, "CCSD(T)": 11.35}, {"member": "e⁻ + TeCl3 → TeCl2⁺ + Cl + 2 e⁻", "ωB97M-V": 10.35, "PBE0-D3(BJ)": 10.48, "r²SCAN-D4": 10.56, "B2GP-PLYP-D3(BJ)": 10.33, "CCSD(T)": 10.32}, {"member": "e⁻ + TeCl4 → TeCl3⁺ + Cl + 2 e⁻", "ωB97M-V": 10.24, "PBE0-D3(BJ)": 10.33, "r²SCAN-D4": 10.4, "B2GP-PLYP-D3(BJ)": 10.22, "CCSD(T)": 10.22}], "agreement": {"margin": 0.05, "all methods": {"on_each_member's_sign": {"agree": 4, "disagree": 0}, "on_each_pair's_order": {"agree": 6, "disagree": 0}}, "PBE0-D3(BJ) against ωB97M-V": {"on_each_member's_sign": {"agree": 4, "disagree": 0}, "on_each_pair's_order": {"agree": 6, "disagree": 0}, "mean_difference": 0.0675, "mean_absolute_difference_as_percent_of_the_mean_size": 0.7, "mean_absolute_difference_in_changes_between_members_as_percent_of_their_mean_size": 8.5}, "r²SCAN-D4 against ωB97M-V": {"on_each_member's_sign": {"agree": 4, "disagree": 0}, "on_each_pair's_order": {"agree": 6, "disagree": 0}, "mean_difference": 0.103, "mean_absolute_difference_as_percent_of_the_mean_size": 1.2, "mean_absolute_difference_in_changes_between_members_as_percent_of_their_mean_size": 16.5}, "B2GP-PLYP-D3(BJ) against ωB97M-V": {"on_each_member's_sign": {"agree": 4, "disagree": 0}, "on_each_pair's_order": {"agree": 6, "disagree": 0}, "mean_difference": -0.0875, "mean_absolute_difference_as_percent_of_the_mean_size": 0.8, "mean_absolute_difference_in_changes_between_members_as_percent_of_their_mean_size": 11.6}, "CCSD(T) against ωB97M-V": {"on_each_member's_sign": {"agree": 4, "disagree": 0}, "on_each_pair's_order": {"agree": 6, "disagree": 0}, "mean_difference": -0.0825, "mean_absolute_difference_as_percent_of_the_mean_size": 0.8, "mean_absolute_difference_in_changes_between_members_as_percent_of_their_mean_size": 12.3}}}, {"quantity": "the threshold at 0 K of dissociative attachment, with the electron on what remains, in eV", "methods_and_checks": ["A threshold is the least energy that an electron has to bring for the parts at rest, with no barrier or resonance calculated, and a negative one means that the step gives out energy. Single points in PySCF, in a triple-zeta basis with diffuse functions (quadruple zeta for CCSD(T)), on ωB97X-D3(BJ) structures, with a shared spin–orbit shift and, unless the value is vertical, zero-point energy. A member may never have been made. Each ion has the lowest form that any start reached. Other isomers weren't searched for, and may lie lower. Thresholds of attachment aren't checked against measurements."], "members": [{"member": "e⁻ + TeCl → Te⁻ + Cl", "ωB97M-V": 0.75, "PBE0-D3(BJ)": 0.81, "r²SCAN-D4": 0.79, "B2GP-PLYP-D3(BJ)": 0.73, "CCSD(T)": 0.69}, {"member": "e⁻ + TeCl2 → TeCl⁻ + Cl", "ωB97M-V": 0.21, "PBE0-D3(BJ)": 0.3, "r²SCAN-D4": 0.32, "B2GP-PLYP-D3(BJ)": 0.2, "CCSD(T)": 0.18}, {"member": "e⁻ + TeCl3 → TeCl2⁻ + Cl", "ωB97M-V": -1.14, "PBE0-D3(BJ)": -0.95, "r²SCAN-D4": -0.89, "B2GP-PLYP-D3(BJ)": -1.13, "CCSD(T)": -1.13}, {"member": "e⁻ + TeCl4 → TeCl3⁻ + Cl", "ωB97M-V": -1.34, "PBE0-D3(BJ)": -1.16, "r²SCAN-D4": -1.08, "B2GP-PLYP-D3(BJ)": -1.32, "CCSD(T)": -1.28}], "agreement": {"margin": 0.05, "all methods": {"on_each_member's_sign": {"agree": 4, "disagree": 0}, "on_each_pair's_order": {"agree": 6, "disagree": 0}}, "PBE0-D3(BJ) against ωB97M-V": {"on_each_member's_sign": {"agree": 4, "disagree": 0}, "on_each_pair's_order": {"agree": 6, "disagree": 0}, "mean_difference": 0.13, "mean_absolute_difference_as_percent_of_the_mean_size": 15.1, "mean_absolute_difference_in_changes_between_members_as_percent_of_their_mean_size": 6.3}, "r²SCAN-D4 against ωB97M-V": {"on_each_member's_sign": {"agree": 4, "disagree": 0}, "on_each_pair's_order": {"agree": 6, "disagree": 0}, "mean_difference": 0.165, "mean_absolute_difference_as_percent_of_the_mean_size": 19.2, "mean_absolute_difference_in_changes_between_members_as_percent_of_their_mean_size": 10.5}, "B2GP-PLYP-D3(BJ) against ωB97M-V": {"on_each_member's_sign": {"agree": 4, "disagree": 0}, "on_each_pair's_order": {"agree": 6, "disagree": 0}, "mean_difference": 0.0, "mean_absolute_difference_as_percent_of_the_mean_size": 1.7, "mean_absolute_difference_in_changes_between_members_as_percent_of_their_mean_size": 1.8}, "CCSD(T) against ωB97M-V": {"on_each_member's_sign": {"agree": 4, "disagree": 0}, "on_each_pair's_order": {"agree": 6, "disagree": 0}, "mean_difference": -0.005, "mean_absolute_difference_as_percent_of_the_mean_size": 4.7, "mean_absolute_difference_in_changes_between_members_as_percent_of_their_mean_size": 5.2}}}]}